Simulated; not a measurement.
{"formula": "PbAl2S4", "space_group": "Cccm", "property": "dielectric response", "method": {"name": "r²SCAN perturbation theory, at 0 K", "program": "dft", "known_error": "In our tests of r²SCAN on salts of Pb or Bi, without spin–orbit coupling, the static permittivity was typically 17% from the measured one and up to 68% (12 crystals), and no electronic permittivity under 10 was compared with a measurement."}, "notes": ["The indices and the reflectance, at normal incidence, hold well below the gap and above the vibrations, and the polarisability is by Clausius and Mossotti's relation. A single permittivity is a mean over directions, and the single index and the reflectance follow from the mean electronic permittivity. The principal indices are listed lowest first, and the birefringence is their spread.", "Tensors have x along a and y in the plane of a and b, and a Born tensor is that of the atom at its site's listed position, with a row for each direction of the field. An element's sites are numbered in the structure's order.", "The listed frequencies are harmonic, at Γ and transverse, with each degenerate set given once. Stability away from Γ wasn't calculated.", "The remaining notes are on the crystal's structure and ground state.", "A real form can lie above another if it is made at high pressure or temperature. DFT can also misrank two forms, as r²SCAN puts rutile above anatase, and hcp Co above bcc.", "The gap in r²SCAN is typically 20 to 30% too narrow, by our tests.", "With spin–orbit coupling a gap in r²SCAN is usually too narrow, so it needn't be nearer the real one than the gap without."], "caution": "Some of these results are doubtful; see the notes after them.", "structure": {"cell": {"a": 5.94, "b": 10.487, "c": 10.517}, "sites": [["Pb", "4a", 0, 0, 0.25], ["Al", "8l", 0.0011, 0.2611, 0], ["S", "8k", 0.25, 0.25, 0.1626], ["S", "8l", 0.2329, 0.912, 0]], "relaxed_in": "r²SCAN", "starting_structure": "a calculated one from the Materials Project"}, "values": {"static_permittivity": 35.6, "electronic_permittivity": 5.93, "ionic_permittivity": 29.6, "refractive_index": 2.43, "principal_refractive_indices": [2.34, 2.473, 2.488], "birefringence": 0.149, "reflectance_below_the_gap": 0.174, "electronic_polarisability_Å3_per_formula_unit": 24.3, "static_permittivity_tensor": [[19.8, 0, 0], [0, 55.0, 0], [0, 0, 31.8]], "electronic_permittivity_tensor": [[5.47, 0, 0], [0, 6.19, 0], [0, 0, 6.12]], "born_charges_e": [{"site": "Pb", "mean": 4.03, "tensor": [[2.55, 0, 0], [0, 4.75, 0], [0, 0, 4.8]]}, {"site": "Al", "mean": 2.47, "tensor": [[3.29, -0.63, 0], [-0.02, 2.08, 0], [0, 0, 2.04]]}, {"site": "S1", "mean": -2.23, "tensor": [[-2.3, -0.6, 0], [-0.79, -2.15, 0], [0, 0, -2.25]]}, {"site": "S2", "mean": -2.25, "tensor": [[-2.27, 0.52, 0], [0.3, -2.3, 0], [0, 0, -2.19]]}], "infrared_active_frequencies_cm-1": [41, 43, 56, 73, 88, 200, 202, 203, 308, 315, 396, 397, 445, 448, 454], "permittivity_that_each_adds": [15.5, 3.84, 7.92, 0.03, 0.14, 0.07, 0.29, 0.33, 0.0, 0.02, 0.53, 0.15, 0.33, 0.31, 0.22], "other_optical_frequencies_cm-1": [13, 23, 85, 100, 116, 124, 144, 163, 174, 174, 175, 181, 205, 288, 289, 360, 361, 366, 374, 380, 381, 487, 511, 513], "highest_polar_longitudinal_frequency_cm-1": 513}, "ground_state": {"method": "r²SCAN", "program": "dft", "energy_above_hull_meV_per_atom": 12, "magnetic_order": "none"}, "notes_on_the_results": {"notes": ["Of the 29.6 that the ions add to the mean permittivity, 15.5 comes from the vibration at 41 cm⁻¹ (kinetic energy 44% Pb, 41% S and 15% Al), 7.92 from that at 56 cm⁻¹ (47% Pb, 38% S and 15% Al) and 3.84 from that at 43 cm⁻¹ (45% S, 33% Pb and 23% Al). The polar vibrations' mean frequency, weighted by what each adds and taken over inverse squares, is 46 cm⁻¹.", "The lowest optical vibration's kinetic energy is 99% Pb, and the highest one's 74% Al and 26% S.", "The lowest frequency is too near zero to tell whether the crystal would distort, since for such a vibration a real one under 20 cm⁻¹ can't be told from an imaginary one.", "The structure's symmetry forbids piezoelectricity.", "The remaining notes are on the crystal's structure and ground state.", "The crystal lies 12 meV per atom above another structure of this formula, one built by analogy with a form of SrAl₂S₄, in space group Fddd."]}, "run_times": {"this_property": ["r²SCAN DFPT Γ-point phonons, permittivity and Born charges with their ground state (14 atoms, 32 k-points, further k-points of its own for the field's response): 33 s on 16 vCPUs (AMD EPYC).", "r²SCAN DFPT Γ-point phonons with their ground state (14 atoms, 108 k-points): 35 s on 16 vCPUs (AMD EPYC).", "Together these used 18 vCPU-minutes."]}}